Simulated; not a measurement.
{"formula": "La6ScMg", "space_group": "P4/mmm", "property": "Bader charges", "method": {"name": "r²SCAN, with Bader's analysis of the density", "program": "our DFT code", "known_error": "In our tests on over 100 crystals, our DFT code's and VASP's mean charges of an element differed by 0.01 e in the median, and by about 0.3 e at most, in perchlorates, where our DFT code's match a calculation with all the electrons."}, "notes": ["Sites are numbered by element in the order of the structure's list, and are given only where an element's atoms differ by 0.05 e or more.", "A Bader charge is not an oxidation state: in a salt it's usually smaller, and in an alloy it also counts how the atoms share the space.", "Our own script averages the atoms' charges, and gives any maximum of the density on a bond between two like atoms of a non-metal or metalloid to those atoms."], "caution": "Some of these results are doubtful; see the notes after them.", "structure": {"cell": {"a": 5.164, "c": 10.366}, "sites": [["La", "1a", 0, 0, 0], ["La", "1b", 0, 0, 0.5], ["La", "4i", 0, 0.5, 0.2477], ["Sc", "1c", 0.5, 0.5, 0], ["Mg", "1d", 0.5, 0.5, 0.5]], "relaxed_in": "r²SCAN", "starting_structure": "a calculated one from the Alexandria database"}, "values": {"mean_charges_e": null}, "ground_state": {"method": "r²SCAN", "program": "our DFT code", "energy_above_hull_meV_per_atom": 40, "magnetic_order": "antiferromagnetic"}, "notes_on_the_results": {"notes": ["A run for this analysis departs from the ground state's: a moment differs by 0.47 μB. So one of the two isn't converged, or they are in different states. For that reason its figures, which follow, don't count as the crystal's values.", "Bader charges, in e, as each element's mean: La +0.09, Sc −0.01 and Mg −0.56.", "Where an element's atoms differ, their charges by site are: La1 +0.05, La2 +0.17 and La3 +0.09.", "The atoms' regions have mean volumes, in Å³, of: La 36.0, Sc 29.3 and Mg 31.3.", "The remaining notes are on the crystal's structure and ground state.", "Only some starts reach its moments, and DFT often gives such a metal moments that the real one lacks, so this one's may not be real."]}, "run_times": {"this_property": ["Our DFT code, r²SCAN single point with Bader charges, 2 runs (16 atoms, 200 k-points, spin-polarised): 48 to 50 s each on 16 vCPUs (AMD EPYC)."]}}